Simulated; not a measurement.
{"material": "amorphous SiO₂/largely crystalline HfO₂ with an oxide layer of 75% Sc and 25% P", "family": "dipole layers between amorphous silica and largely crystalline hafnia", "design": {"dopant": "P", "codopant": "Sc", "share": 75}, "added_cations_1e14_per_cm2": {"P": 1.81, "Sc": 5.44}, "method": "Learned potentials made this structure. NEP89 quenched the two films, and PET-MAD relaxed them, and then, with every mass set to 25 u, melted the middle of the stack at 5000 K, held it at 3200 K for 4.5 ps, cooled it to 1400 K in 9 ps and then to 100 K, and relaxed it. r²SCAN at 500 eV (PAW, Γ point, dipole correction) then relaxed it for up to 12 steps, towards 0.12 eV/Å. Atoms tagged 0 stayed where the potentials put them, and those tagged 2 moved as one body. The undoped stacks' and crystalline oxides' values were calculated beforehand in the DFT code, with the same PAW files. A threshold shift is the vacuum step of a blank, which is the same stack with a layer of HfO₂, less this stack's. In trials with P alone, no chain of bonds joined the silica to the hafnia in 3 of 16 cells. The shift of such a cell is that of two separate faces with the oxide between them, and not of a bonded gate stack.", "check_against_measurements": "This method missed its check: for six elements, differences between mean shifts were 0.32 V off, where 0.25 was allowed and predicting no change gives 0.44. That supports a large change's direction, and not its size. The other quantities are unchecked. No measured shift was compared for P. Measured with Sc alone, in other stacks: −0.05 V for a whole film of its oxide, with fixed charge taken out (Adachi et al., ECS Transactions 11(4), 157, 2007).", "limits": "There is no silicon channel, gate metal or fixed charge, and the layer was put at the interface by hand. The potentials have no explicit long-range electrostatics. PET-MAD's energies favour large dipoles more than r²SCAN's do, so it probably exaggerates differences between layers. The slab's free faces can set its gap. The melt's height is fixed by an assumed volume for each oxide, which the added thickness mostly repeats.", "note": "This is one small glass. Its step scatters from glass to glass by 0.6 to 1.2 V, depending on the layer, so only the mean of many is a prediction. A state's shares are as the DFT code divides it among the atoms, and another division would give other shares.", "zero_of_the_shifts": "The blank only adds HfO₂ to HfO₂, which should shift nothing, yet its vacuum step lies 0.26 ± 0.05 V from that of the stack with no layer, for an unknown cause. So the zero of these shifts is unsure by about that much, and those from the blank were mostly more negative than the measured ones. This layer's mean shift is negative from the blank and positive from the stack with no layer, so the calculation doesn't show which way it moves a threshold.", "threshold_shift_of_all_cells_V": {"mean": -0.219, "standard_error": 0.077, "cells": 128, "mean_from_the_stack_with_no_layer": 0.046}, "r2SCAN": {"vacuum_step_hafnia_less_silica_eV": -1.673, "slab_gap_eV": 4.39, "highest_filled_state_shares": {"O": 0.93, "Si": 0.0, "Hf": 0.04, "Sc": 0.02, "P": 0.0}, "lowest_empty_state_shares": {"O": 0.4, "Si": 0.0, "Hf": 0.6, "Sc": 0.0, "P": 0.0}, "threshold_shift_V": 0.013, "largest_force_left_eV_per_angstrom": 0.081, "dopants": {"P": {"effective_coordination_number": 3.98, "oxygen_bond_angstrom": 1.539, "share_of_its_oxygens_on_Si": 0.25, "share_of_its_oxygens_on_Hf": 0.5}, "Sc": {"effective_coordination_number": 4.22, "oxygen_bond_angstrom": 2.005, "share_of_its_oxygens_on_Si": 0.5, "share_of_its_oxygens_on_Hf": 0.46}}, "Si_O_Si_bridges": 42, "oxygens_on_one_Si": 12, "O_O_bonds": 0}, "structure_from_the_learned_potentials": {"cell_angstrom": [10.5, 10.5, 29.0], "elements": "O O O O O O Si O O O O Si O Si O O O O O O Si Si O O O Si O O Si Si O O Si O O O Si Si O O O Si O Si O Si O O O O O Si Si Si O O Si Si O Si O Si O Si O O O Si O O O Si O Hf Hf O O Hf O Hf Hf O O Hf O O Hf O O O O O Hf Hf Hf O O O O O O Hf O Hf O O O Hf O Hf O Hf Hf Hf O O Hf O O O O O O Hf O O O O O O O O Hf O O O Hf Hf O O Hf Hf O O O Sc O O O O O Sc O Sc O O O Sc Sc O P Sc O O O P", "tags": "0111001010010010101010111001010000101100101101000110011100100100110111011222112211222222211111112221222212221112211111212111122211211221212221111111111111111111111111", "positions_angstrom": [[5.513, 0.102, 5.526], [9.634, 0.638, 9.819], [10.398, 7.083, 12.063], [6.093, 6.875, 10.374], [1.048, 9.253, 6.29], [4.401, 6.578, 8.415], [4.356, 3.65, 9.677], [0.268, 1.223, 5.485], [5.344, 0.482, 12.624], [9.171, 1.807, 7.471], [7.974, 6.078, 5.357], [5.482, 0.584, 14.334], [6.774, 4.021, 6.336], [9.333, 6.546, 8.099], [7.888, 0.878, 11.895], [2.059, 8.61, 8.604], [2.836, 0.202, 10.112], [5.366, 3.629, 8.417], [9.393, 6.415, 9.727], [2.837, 3.448, 8.977], [5.124, 7.665, 9.353], [8.251, 4.642, 6.136], [4.322, 4.983, 10.632], [9.068, 4.945, 12.116], [9.768, 9.691, 12.103], [6.03, 10.327, 8.54], [4.247, 4.987, 6.372], [6.256, 10.458, 10.146], [10.263, 1.562, 8.624], [2.617, 9.136, 10.018], [8.074, 7.434, 7.544], [4.642, 2.486, 6.118], [9.298, 1.867, 5.851], [9.106, 3.44, 5.414], [10.245, 1.809, 12.117], [2.879, 0.58, 6.025], [6.626, 10.36, 11.726], [0.468, 8.559, 12.294], [4.71, 0.629, 8.0], [7.489, 8.835, 5.43], [9.336, 1.15, 17.462], [4.408, 0.924, 6.41], [1.649, 8.751, 11.256], [1.194, 2.255, 12.659], [7.22, 0.104, 7.487], [5.393, 5.868, 11.501], [5.75, 8.758, 8.303], [9.016, 5.047, 7.525], [2.831, 7.26, 6.469], [2.023, 2.742, 11.299], [2.123, 0.974, 13.059], [1.318, 0.357, 6.406], [1.547, 7.996, 7.196], [1.525, 3.615, 9.985], [4.844, 6.737, 12.738], [0.892, 4.989, 10.622], [7.268, 7.373, 6.111], [4.265, 6.544, 6.793], [7.027, 9.014, 12.495], [5.257, 3.793, 6.804], [1.049, 0.831, 7.943], [7.74, 5.139, 13.09], [5.643, 7.14, 6.15], [7.098, 10.354, 5.875], [4.751, 2.444, 10.636], [4.032, 8.4, 10.296], [0.276, 7.023, 7.479], [9.417, 0.648, 11.417], [6.512, 4.831, 12.078], [0.25, 2.95, 9.264], [8.124, 0.929, 5.213], [10.048, 5.812, 11.113], [0.496, 9.828, 18.208], [0.455, 1.886, 23.356], [0.456, 7.141, 23.354], [5.708, 3.04, 23.778], [5.427, 7.065, 19.118], [5.948, 3.542, 18.218], [9.21, 8.291, 23.779], [9.207, 9.726, 22.25], [0.594, 0.659, 19.641], [9.139, 10.212, 19.981], [2.201, 8.289, 23.78], [7.455, 7.143, 23.359], [7.455, 0.637, 21.77], [3.955, 0.637, 21.768], [2.206, 4.475, 22.258], [5.706, 8.29, 23.787], [9.206, 5.849, 23.728], [7.636, 7.431, 17.974], [7.698, 2.544, 19.242], [2.364, 7.018, 19.26], [5.848, 8.428, 17.637], [0.432, 7.748, 15.696], [7.27, 0.649, 19.578], [9.221, 4.812, 20.023], [7.459, 3.363, 21.963], [3.956, 5.888, 21.772], [0.459, 5.88, 21.775], [0.251, 7.406, 17.724], [0.457, 3.354, 21.965], [3.955, 7.139, 23.359], [5.703, 0.599, 23.724], [2.205, 9.724, 22.249], [1.118, 3.418, 13.687], [0.456, 8.604, 21.956], [2.208, 5.847, 23.729], [5.707, 4.48, 22.253], [9.186, 8.791, 15.898], [4.012, 0.352, 19.595], [2.112, 8.731, 16.146], [5.705, 9.728, 22.255], [9.21, 4.478, 22.256], [7.552, 6.13, 19.561], [4.009, 4.283, 18.422], [0.184, 2.544, 19.2], [2.05, 3.439, 18.435], [5.751, 9.932, 20.214], [2.204, 3.036, 23.786], [7.349, 2.686, 16.601], [3.956, 3.362, 21.968], [0.616, 6.003, 15.054], [2.486, 1.596, 19.096], [3.966, 5.825, 19.695], [5.382, 1.674, 18.873], [9.205, 0.596, 23.723], [3.957, 8.611, 21.97], [0.455, 0.63, 21.771], [5.863, 4.697, 20.09], [7.581, 4.817, 18.043], [7.455, 5.889, 21.775], [0.826, 0.937, 15.85], [9.139, 8.802, 18.212], [9.206, 3.038, 23.783], [5.704, 5.848, 23.727], [4.061, 9.471, 18.14], [7.456, 1.893, 23.352], [0.405, 6.11, 19.498], [7.455, 8.611, 21.968], [2.204, 0.594, 23.721], [3.955, 1.889, 23.354], [9.157, 3.418, 18.155], [2.211, 9.838, 20.149], [2.1, 4.695, 20.149], [2.348, 3.358, 16.559], [3.605, 1.222, 11.508], [5.505, 7.751, 15.897], [5.534, 4.105, 16.095], [7.298, 9.909, 17.998], [5.956, 2.141, 14.551], [9.924, 3.024, 16.136], [6.021, 7.706, 13.976], [7.643, 6.572, 13.801], [2.136, 8.688, 18.179], [6.603, 10.03, 14.795], [9.293, 7.4, 19.805], [7.556, 4.014, 14.371], [1.004, 4.16, 15.456], [8.476, 9.708, 14.252], [0.838, 8.836, 13.857], [9.898, 1.447, 16.071], [2.162, 10.336, 14.853], [4.064, 0.237, 14.929], [9.055, 0.99, 14.875], [0.392, 4.745, 17.982], [6.61, 3.291, 15.393]]}, "structure_after_r2SCAN": {"cell_angstrom": [10.5, 10.5, 29.0], "elements": "O O O O O O Si O O O O Si O Si O O O O O O Si Si O O O Si O O Si Si O O Si O O O Si Si O O O Si O Si O Si O O O O O Si Si Si O O Si Si O Si O Si O Si O O O Si O O O Si O Hf Hf O O Hf O Hf Hf O O Hf O O Hf O O O O O Hf Hf Hf O O O O O O Hf O Hf O O O Hf O Hf O Hf Hf Hf O O Hf O O O O O O Hf O O O O O O O O Hf O O O Hf Hf O O Hf Hf O O O Sc O O O O O Sc O Sc O O O Sc Sc O P Sc O O O P", "tags": "0111001010010010101010111001010000101100101101000110011100100100110111011222112211222222211111112221222212221112211111212111122211211221212221111111111111111111111111", "positions_angstrom": [[5.513, 0.102, 5.526], [9.613, 0.618, 9.788], [10.501, 7.103, 11.995], [6.138, 6.858, 10.326], [1.048, 9.253, 6.29], [4.401, 6.578, 8.415], [4.357, 3.647, 9.663], [0.268, 1.223, 5.485], [5.364, 0.409, 12.586], [9.171, 1.807, 7.471], [7.974, 6.078, 5.357], [5.595, 0.639, 14.265], [6.774, 4.021, 6.336], [9.333, 6.546, 8.099], [7.909, 0.855, 11.906], [2.059, 8.61, 8.604], [2.952, 0.231, 10.019], [5.366, 3.629, 8.417], [9.416, 6.463, 9.712], [2.837, 3.448, 8.977], [5.14, 7.657, 9.344], [8.251, 4.642, 6.136], [4.341, 4.981, 10.602], [9.203, 4.911, 11.976], [9.759, 9.658, 12.05], [6.03, 10.327, 8.54], [4.247, 4.987, 6.372], [6.284, 10.468, 10.132], [10.263, 1.562, 8.624], [2.681, 9.174, 9.962], [8.074, 7.434, 7.544], [4.642, 2.486, 6.118], [9.298, 1.867, 5.851], [9.106, 3.44, 5.414], [10.3, 1.749, 12.074], [2.879, 0.58, 6.025], [6.657, 10.327, 11.697], [0.522, 8.595, 12.204], [4.71, 0.629, 8.0], [7.489, 8.835, 5.43], [9.598, 1.215, 17.326], [4.408, 0.924, 6.41], [1.667, 8.87, 11.169], [1.236, 2.243, 12.595], [7.22, 0.104, 7.487], [5.468, 5.813, 11.43], [5.75, 8.758, 8.303], [9.016, 5.047, 7.525], [2.831, 7.26, 6.469], [2.048, 2.739, 11.242], [2.212, 0.996, 12.978], [1.318, 0.357, 6.406], [1.547, 7.996, 7.196], [1.535, 3.622, 9.95], [4.92, 6.64, 12.688], [0.983, 5.048, 10.514], [7.268, 7.373, 6.111], [4.265, 6.544, 6.793], [7.075, 8.973, 12.432], [5.257, 3.793, 6.804], [1.049, 0.831, 7.943], [7.878, 5.093, 12.921], [5.643, 7.14, 6.15], [7.098, 10.354, 5.875], [4.802, 2.468, 10.63], [4.059, 8.392, 10.3], [0.276, 7.023, 7.479], [9.424, 0.628, 11.384], [6.627, 4.783, 11.935], [0.239, 2.947, 9.278], [8.124, 0.929, 5.213], [10.147, 5.845, 11.037], [0.811, 9.832, 17.87], [0.812, 1.922, 23.013], [0.813, 7.177, 23.011], [6.065, 3.075, 23.434], [5.786, 7.098, 18.88], [6.282, 3.557, 17.916], [9.567, 8.326, 23.436], [9.564, 9.762, 21.907], [0.934, 0.679, 19.288], [9.486, 10.219, 19.676], [2.558, 8.324, 23.437], [7.812, 7.178, 23.016], [7.812, 0.673, 21.426], [4.312, 0.672, 21.424], [2.563, 4.511, 21.914], [6.063, 8.326, 23.444], [9.563, 5.884, 23.385], [7.954, 7.445, 17.687], [8.002, 2.603, 18.999], [2.712, 7.038, 18.96], [6.172, 8.471, 17.404], [0.694, 7.769, 15.453], [7.627, 0.686, 19.236], [9.586, 4.82, 19.707], [7.816, 3.399, 21.62], [4.313, 5.924, 21.429], [0.816, 5.915, 21.432], [0.58, 7.4, 17.469], [0.814, 3.39, 21.622], [4.312, 7.175, 23.016], [6.06, 0.635, 23.381], [2.562, 9.76, 21.906], [1.116, 3.427, 13.583], [0.813, 8.639, 21.613], [2.566, 5.882, 23.386], [6.064, 4.515, 21.91], [9.423, 8.779, 15.703], [4.356, 0.386, 19.257], [2.413, 8.711, 15.868], [6.062, 9.763, 21.912], [9.567, 4.513, 21.913], [7.866, 6.153, 19.238], [4.344, 4.304, 18.098], [0.576, 2.592, 18.948], [2.421, 3.447, 18.092], [6.109, 9.957, 19.864], [2.561, 3.072, 23.442], [7.509, 2.58, 16.331], [4.313, 3.398, 21.625], [0.856, 6.077, 14.709], [2.822, 1.564, 18.647], [4.305, 5.843, 19.369], [5.724, 1.693, 18.555], [9.562, 0.632, 23.38], [4.314, 8.646, 21.627], [0.812, 0.666, 21.428], [6.194, 4.716, 19.766], [7.929, 4.83, 17.732], [7.812, 5.925, 21.432], [1.013, 0.997, 15.688], [9.46, 8.8, 17.955], [9.563, 3.074, 23.439], [6.061, 5.884, 23.384], [4.388, 9.484, 17.845], [7.813, 1.929, 23.009], [0.762, 6.129, 19.183], [7.812, 8.646, 21.625], [2.562, 0.63, 23.378], [4.312, 1.925, 23.01], [9.508, 3.464, 17.984], [2.545, 9.875, 19.811], [2.454, 4.711, 19.816], [2.627, 3.4, 16.21], [3.671, 1.223, 11.461], [5.703, 7.707, 15.743], [5.838, 4.188, 15.832], [7.651, 9.923, 17.685], [6.104, 2.197, 14.27], [10.1, 3.07, 15.941], [6.142, 7.626, 13.828], [7.76, 6.514, 13.643], [2.474, 8.703, 17.881], [6.728, 10.11, 14.75], [9.623, 7.392, 19.526], [7.824, 3.936, 14.146], [1.175, 4.268, 15.301], [8.581, 9.732, 14.162], [0.975, 8.933, 13.718], [10.092, 1.502, 15.899], [2.346, 10.395, 14.728], [4.2, 0.425, 14.953], [9.23, 0.997, 14.749], [0.758, 4.774, 17.643], [6.83, 3.27, 15.142]]}, "run_times": ["melt and quench of 2 cells with the learned potential PET-MAD, 64 runs (166 atoms): 2,189 to 5,757 s each on 4 vCPUs (AMD EPYC, Intel Xeon).", "r²SCAN relaxation, 128 runs (166 atoms): 149 to 872 s each on 16 vCPUs (AMD EPYC, Intel Xeon).", "HSE06 single point, 4 runs (166 atoms): 520 to 951 s each on 16 vCPUs (AMD EPYC, Intel Xeon)."]}